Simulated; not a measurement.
{"formula": "Co3TeO8", "space_group": "P6_3mc", "property": "magnetic ordering temperature, exchange couplings and magnons", "method": {"name": "r²SCAN+U (U = 2.3 eV on Co) fit to collinear orders' energies, with a classical Monte Carlo", "program": "The DFT code and UppASD 6.0.2", "known_error": "Our tests had too few crystals with such spins to give its error."}, "notes": ["These values belong to the calculated collinear order, which may well not be the real one, and another order would have others.", "The couplings are from the energies of collinear orders, with the relaxed crystal held. 11 runs were made, in cells of up to 48 atoms. The k-meshes have 45 to 100 points.", "The Curie–Weiss temperature is much rougher than an ordering temperature, and can have the wrong sign where couplings compete.", "A coupling's neighbours are the number of such pairs that an atom of its first site has, on average.", "With the same couplings, quantum spins S would have mean-field and Curie–Weiss temperatures (S + 1)/S times as large as these classical ones.", "With a U the couplings and magnons may still be too strong. Classical spins order too low, which can hide that in the temperature.", "An element's sites are numbered as they come in the structure.", "The values leave out spin–orbit coupling.", "The remaining notes are on the crystal's structure and ground state.", "r²SCAN+U can choose the wrong magnetic order, or give one to a crystal that really has none."], "caution": "Some of these results are doubtful; see the notes after them.", "values": {"curie_temperature_K": 67, "mean_field_temperature_K": 102, "curie_weiss_temperature_K": 102, "model_keeps_the_order": true, "magnon_bandwidth_meV": 79, "spin_wave_stiffness_meV_Å2": 170, "exchange_stiffness_pJ_per_m": 0.56, "mean_spins_with_what_they_induce_μB": {"O1": 1.0}, "chief_couplings": [{"pair": "O1–O1", "distance_Å": 4.45, "neighbours": 2, "J_meV": 0.38}, {"pair": "O1–O1", "distance_Å": 5.64, "neighbours": 6, "J_meV": 4.16}, {"pair": "O1–O1", "distance_Å": 7.18, "neighbours": 12, "J_meV": 0.06}]}, "structure": {"cell": {"a": 5.641, "c": 8.897}, "sites": [["Co", "6c", 0.1702, 0.8298, 0], ["Te", "2b", "1/3", "2/3", 0.2766], ["O", "2a", 0, 0, 0.0889], ["O", "2b", "1/3", "2/3", 0.896], ["O", "6c", 0.1628, 0.8372, 0.3804], ["O", "6c", 0.4833, 0.5167, 0.1238]], "relaxed_in": "r²SCAN+U (U = 2.3 eV on Co)", "starting_structure": "a calculated one from the Alexandria database"}, "ground_state": {"method": "r²SCAN+U", "program": "dft", "energy_above_hull_meV_per_atom": 88, "magnetic_order": "ferromagnetic", "kind_of_order_is_decided_in_this_method": false}, "notes_on_the_results": {"notes": ["Those differ slightly, which adds to the error of any difference between the runs, and can by itself fail a check.", "No d or f shell in it has a moment of over 0.25 μB, so the model takes the atoms with the largest moments for its spins. Such moments needn't act as rigid spins, so its temperatures may be far off.", "They are fitted to E = −Σ J e·e over pairs of unit vectors, so a positive J favours parallel spins. There are 4 couplings, out to 8.9 Å, which take in those of longer bonds. Of the couplings, 1 is too small to tell from none, and taken as none. The fit misses the energies by 0.03 meV per spin, where those energies span 18 meV per spin.", "All of one atom's couplings add up to: O1 +26.4 meV.", "In the model this order is stable against every small turn, so no spiral, canting or other order lies lower.", "The magnons are from linear spin-wave theory without anisotropy. Their stiffness is the geometric mean of three principal values that run from 29 to 410 meV Å².", "The remaining notes are on the crystal's structure and ground state.", "Learned potentials relaxed some other structures of this formula and put them higher, and DFT didn't calculate them, so one may still be lower.", "The magnetic order is undecided, since the lowest states are too close to rank with confidence.", "Where the moments lie on non-metals, the gap in r²SCAN+U can be far narrower than a hybrid functional's."]}, "run_times": {"this_property": ["r²SCAN+U single point (24 atoms, 100 k-points, spin-polarised): 2.8 min on 4 vCPUs (AMD EPYC).", "r²SCAN+U single point, 6 runs (48 atoms, spin-polarised): from 1.9 min (50 k-points) to 6.0 min (54 k-points) on 16 vCPUs (AMD EPYC), summing to 26 min.", "r²SCAN+U single point (24 atoms, 100 k-points, spin-polarised): 46 s on 4 vCPUs (AMD EPYC).", "r²SCAN+U single point, 3 runs (48 atoms, spin-polarised): from 33 s (50 k-points) to 47 s (54 k-points) on 16 vCPUs (AMD EPYC), summing to 1.9 min.", "UppASD, classical Heisenberg Monte Carlo temperature scan with the model's ground state and spin waves (2 spins and 20 couplings per cell, supercells of some thousands of spins): 33 s on 16 vCPUs (AMD EPYC).", "Together these used 7.9 vCPU-hours."]}}